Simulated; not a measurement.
{"material": "amorphous Si₅₇Al₃₈B₅ oxide", "nominal_atomic_percent": {"Al": 13.64, "B": 1.8, "O": 64.09, "Si": 20.47}, "how_its_cells_were_made": "The learned potential PET-MAD-S 1.6 cooled 6 melts of about 103 atoms (starting temperature 4000 to 4500 K) at 110 to 120 K/ps, with its pressure corrected to DFT's, to 45% of their starting temperature, and then to 300 K in a few ps. VASP, in r²SCAN+rVV10 without spin, then relaxed each glass's atoms and volume at 0 K. Springs kept the hot anions from pairing. So fast a quench leaves more disorder than a real glass has, and the composition may really crystallise or unmix.", "cell": "Number 3 of 6. One cell's values scatter about the glass's.", "atoms_in_the_cell": {"Al": 14, "B": 2, "O": 66, "Si": 21}, "structure": {"method": "A learned potential's quench, last relaxed in r²SCAN+rVV10 by our DFT code.", "cubic_cell_side_angstrom": 11.463, "positions_angstrom": {"Al": [[0.63, 5.12, 6.15], [2.64, 6.68, 2.2], [10.44, 3.86, 3.82], [2.61, 7.33, 5.29], [9.5, 7.59, 0.48], [5.72, 2.1, 9.89], [3.66, 3.67, 9.76], [7.83, 1.33, 2.11], [5.88, 3.58, 0.97], [11.44, 8.96, 1.96], [2.22, 4.46, 4.25], [8.76, 2.19, 11.2], [8.26, 7.56, 7.02], [3.12, 9.34, 0.82]], "B": [[8.95, 11.46, 4.19], [9.25, 7.17, 3.12]], "O": [[1.75, 10.06, 1.79], [1.11, 11.39, 3.95], [4.15, 10.89, 9.14], [7.16, 6.71, 6.05], [4.4, 10.23, 0.22], [0.72, 10.71, 6.39], [4.2, 0.7, 6.81], [1.97, 0.66, 8.23], [5.96, 0.61, 10.64], [10.86, 11.43, 8.48], [4.07, 2.04, 9.07], [10.08, 11.27, 4.97], [0.46, 4.55, 4.43], [5.12, 3.52, 10.82], [11.46, 9.03, 4.43], [8.12, 8.22, 11.21], [8.69, 1.18, 3.63], [1.02, 6.12, 10.78], [8.0, 6.77, 2.87], [6.86, 4.81, 4.24], [9.82, 3.5, 11.13], [7.8, 7.91, 8.58], [9.05, 2.36, 7.46], [0.43, 4.33, 1.1], [2.83, 5.4, 1.11], [0.62, 1.0, 1.57], [5.0, 5.01, 6.08], [2.6, 6.16, 3.88], [9.82, 8.03, 6.44], [5.41, 6.79, 3.47], [5.81, 9.32, 3.17], [9.83, 3.06, 5.14], [11.08, 8.41, 0.08], [9.86, 8.01, 2.23], [2.67, 3.13, 3.37], [6.53, 0.24, 2.4], [3.75, 8.08, 2.0], [6.58, 1.78, 6.4], [6.35, 5.11, 1.62], [10.86, 11.22, 11.01], [0.1, 1.83, 6.78], [8.96, 10.0, 9.51], [8.1, 10.36, 4.09], [1.1, 7.47, 1.74], [10.57, 10.45, 2.09], [3.73, 4.76, 8.43], [10.01, 6.75, 4.21], [4.91, 2.69, 2.06], [6.3, 9.58, 9.9], [3.59, 8.53, 4.53], [0.73, 6.93, 5.77], [7.43, 4.25, 6.77], [9.69, 4.03, 2.33], [2.37, 4.6, 6.08], [8.88, 1.1, 9.91], [9.35, 1.12, 1.12], [3.26, 6.86, 6.8], [4.63, 1.94, 4.55], [10.94, 4.36, 7.12], [2.19, 3.73, 10.6], [9.81, 5.94, 0.51], [5.81, 11.15, 5.0], [7.35, 2.53, 0.82], [2.27, 8.44, 11.06], [6.89, 2.74, 8.86], [3.17, 0.73, 2.56]], "Si": [[7.47, 2.74, 7.38], [3.68, 5.32, 6.96], [7.78, 8.94, 9.82], [10.27, 4.47, 0.86], [5.22, 10.68, 10.38], [4.69, 8.23, 3.38], [1.01, 7.57, 11.46], [9.85, 11.32, 9.72], [10.83, 7.73, 5.25], [6.6, 5.21, 5.8], [0.54, 0.45, 7.49], [1.69, 0.13, 2.45], [6.55, 10.68, 3.63], [6.66, 5.84, 3.0], [1.64, 4.82, 0.15], [5.32, 1.05, 5.7], [10.72, 0.23, 1.08], [10.33, 2.9, 6.66], [3.89, 2.11, 3.1], [0.08, 10.65, 4.92], [3.57, 0.66, 8.29]]}}, "density": {"method": "The volume that VASP's r²SCAN+rVV10 gave after the learned potential's quench.", "known_error": "It was 4% from the measured density (root mean square) in 45 oxide glasses and dense films.", "g_per_cm3": 2.25}, "thermal_conductivity": {"method": "Calculated by the harmonic theory of Allen and Feldman, in r²SCAN+rVV10 without spin, by our plane-wave PAW DFT code. That relaxed the cell's atoms again at its volume, to 0.003 eV/Å, and found its force constants by perturbation theory, at 500 eV and Γ. They were interpolated to 4×4×4 wavevectors, with the long-ranged forces of the Born charges. A mode's diffusivity sums its couplings to the others by the heat flux, and we gave that sum's delta function a Gaussian's standard deviation of 1.4 meV, which is four spacings of the lower half of the modes. The modes have Bose–Einstein statistics, and the structure is frozen at every temperature. Anharmonicity, the long free paths of sound waves, any electrons' heat and a film's interfaces are left out.", "known_error": "It usually reads low, and it failed its check on films. For about 55 bulk oxide glasses at room temperature, it gave a median 0.8 of the measured value, and 0.65 to 1.1 for eight in ten. About a quarter of those were measured as diffusivities, which we multiplied by our own heat capacities. For 19 oxide and nitride films the median was 0.8 too, but that range was 0.5 to 1.6, and it predicted the changes between one laboratory's films no better than assuming none. In–Zn and In–Ga–Zn oxides read 0.45 to 0.75, and no oxide of Hf or Zr could be checked. Other temperatures are nearly unchecked, and the cold values can be much lower still, as Si₃N₄'s was at 100 K.", "at_300_k_w_per_m_k": 0.884, "along_x_y_and_z_at_300_k_w_per_m_k": [1.04, 0.8, 0.811], "by_temperature_w_per_m_k": {"100 K": 0.434, "150 K": 0.606, "200 K": 0.729, "250 K": 0.818, "300 K": 0.884, "400 K": 0.975, "500 K": 1.03, "600 K": 1.07}}, "dielectric_response": {"method": "Perturbation theory in r²SCAN+rVV10 by our DFT code, on a shifted 2×2×2 mesh, with the ions' part from the harmonic modes at Γ. One soft mode can dominate that part in a cell.", "known_error": "These weren't themselves checked against measurements. In 356 oxide cells both constants were a median 2% above those of a method in VASP, whose static constant erred by about 25% against measured oxides. That one was 1.6 to 1.8 times too high for five of nine films with much La or Zr, and only 0.4 to 0.6 of the four highest measured constants, those of Nb₂O₅, SrTa₂O₆, LaLuO₃ and a bismuth borate.", "electronic_dielectric_constant": 2.21, "static_dielectric_constant": 4.41, "mean_born_charges_e": {"Al": 2.58, "B": 2.13, "O": -1.62, "Si": 3.17}}, "run_times": ["r²SCAN+rVV10 relaxation, perturbation theory with a field and Allen–Feldman sums in our DFT code (103 atoms): 310 s on 16 vCPUs (AMD EPYC)."]}